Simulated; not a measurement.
{"formula": "Hf8C4N", "space_group": "R-3m", "property": "optical response and colour of a metal", "method": {"name": "r²SCAN", "program": "dft", "known_error": "In our tests on 21 metals, its reflectance near 633 nm missed the measured one by 4 percentage points in the median, but by 19 to 28 in copper, TiN and AuAl₂, and in an earlier test by 38 in VN."}, "notes": ["The spectrum is that of independent particles, without local fields or spin–orbit coupling. The free electrons' damping isn't calculated, but taken as 0.1 eV. The transitions between bands are smeared by 0.1 eV, and their lifetimes, which would smooth peaks and dips, are left out.", "A reflectance is a flat surface's at normal incidence, and the colour is that of its mirror reflection in daylight. They and ε are means over polarisations. The film is free-standing and has that mean ε, and the sunlight is AM1.5G. The sphere is far smaller than the wavelength, and a value for a range is a mean over photon energy. The dip is the lowest clear local minimum from 390 to 750 nm, and its place is only rough.", "The lowest plasmon is taken as the first energy at which ε₁ rises through zero with an ε₂ under 2, or under 5 if that zero is sharp. The strongest peak of energy loss can lie far higher. Over 8 eV ε₁ often grazes zero, so the plasmon can be many eV wide, and another zero could have counted. Its energy hasn't been tested against measurement."], "structure": {"cell": {"a": 3.267, "c": 63.117}, "sites": [["Hf", "6c", 0, 0, 0.062], ["Hf", "6c", 0, 0, 0.1884], ["Hf", "6c", 0, 0, 0.312], ["Hf", "6c", 0, 0, 0.4387], ["C", "6c", 0, 0, 0.1251], ["C", "6c", 0, 0, 0.3751], ["N", "3a", 0, 0, 0]], "relaxed_in": "r²SCAN", "starting_structure": "a calculated one, made by putting other elements into a structure from the Materials Project or the Crystallography Open Database and relaxing it with the learned potential PET-OMat"}, "values": {"unscreened_plasma_energy_of_free_electrons_eV": 2.76, "least_unscreened_plasma_energy_over_polarisations_eV": 1.83, "polarisation_of_plasmon_and_onset": "across c", "lowest_plasmon_eV": 17.91, "interband_onset_eV": null, "reflectance_percent": {"450 nm": 46, "550 nm": 43, "633 nm": 47, "650 nm": 48}, "permittivity_at_633_nm": {"ε1": 2.3, "ε2": 16}, "dip_in_reflectance": {"wavelength_nm": 540, "reflectance_percent": 43}, "interband_ε2": {"0.5 eV": 68, "0.75 eV": 37, "1 eV": 22, "1.25 eV": 17, "1.5 eV": 15, "2 eV": 15, "3 eV": 9.3, "5 eV": 7.3}, "colour_CIELAB": {"L*": 73, "a*": 3, "b*": 0, "C*": 3}, "sunlight_absorbed_by_an_opaque_piece_percent": 49, "daylight_through_a_10_nm_film_percent": 31, "width_of_hyperbolic_range_eV": 0.0, "absorption_of_a_small_sphere_in_water_um2_per_um3": {"400 to 700 nm": 18, "700 to 1350 nm": 7.5}, "mean_interband_ε2_from_800_to_2500_nm": 28}, "ground_state": {"method": "r²SCAN", "program": "dft", "energy_above_hull_meV_per_atom": 50, "magnetic_order": "none"}, "notes_on_the_results": {"notes": ["The free electrons' plasma energy is 2.76 eV (3.1 across c and 1.8 along c). The plasmon is given for light polarised across c, where the crystal conducts best. That polarisation's ε₁ first rises through zero at 1.42 eV, but with an ε₂ of 14 that is too damped to count as a plasmon. The lowest zero that is sharp, or has little loss, is the plasmon at 17.91 eV.", "For light polarised across c, the ε₂ of the transitions between bands is already over 1 at 0.3 eV, the lowest energy that is looked at, so no onset is given. A clear window, in which it stays under 1 just above the plasmon, is looked for only where the plasmon lies under 5 eV.", "At 633 nm, depending on the polarisation, it reflects 47% across c and 49% along c, a contrast of 2 points.", "The absorption of a small sphere of it in water has no strong, clear peak between 0.5 and 5 eV, but rises to 43 μm² per μm³ by 5 eV. The sphere's plasmon needs ε₁ near −3.5 and a small ε₂.", "From 2.43 eV to 3.24 eV, ε₁ is negative for one polarisation and positive for another, and that is the widest of several such stretches. But to count as hyperbolic it has to be larger in size than ε₂ in both, and no such range is 0.05 eV wide. Within that stretch it comes nearest at 2.88 eV, where ε is 4.0 + 9.7i across c and −4.2 + 8.1i along c.", "The remaining notes are on the crystal's structure and ground state.", "Another structure of this formula, one from Alexandria in space group R-3m too but with its atoms arranged differently, lies 40 meV per atom below the crystal."]}, "run_times": {"this_property": ["r²SCAN single point with independent-particle optics (13 atoms, 338 k-points, 169-point k-mesh for the optics, 216 bands, k·p interpolation between the k-points): 1.9 min on 4 vCPUs (AMD EPYC)."]}}